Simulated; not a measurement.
{"formula": "LiCuMn2O6", "space_group": "Cm", "property": "a calculation that gave no result", "of": {"calculation": "magnetocrystalline anisotropy", "settings": {"functional": "r2SCAN", "self-consistent": false}}, "method": {"name": "magnetocrystalline anisotropy, for the crystal as relaxed in r²SCAN+U (U = 3 eV on Cu and 1.7 eV on Mn)", "program": "dft"}, "notes": ["The remaining notes are on the crystal's structure and ground state.", "In our tests on oxides, the gap in r²SCAN with a U missed measured ones by 0.5 eV on average, and was about as often too wide as too narrow.", "r²SCAN+U can choose the wrong magnetic order, or give one to a crystal that really has none."], "structure": {"cell": {"a": 15.979, "b": 2.779, "c": 5.671, "beta": 106.85}, "sites": [["Li", "2a", 0, 0, 0], ["Cu", "2a", 0.2949, 0, 0.4508], ["Mn", "2a", 0.6192, 0, 0.4118], ["Mn", "2a", 0.9746, 0, 0.5123], ["O", "2a", 0.0979, 0, 0.6204], ["O", "2a", 0.1228, 0, 0.2028], ["O", "2a", 0.4654, 0, 0.7237], ["O", "2a", 0.4909, 0, 0.2929], ["O", "2a", 0.7408, 0, 0.563], ["O", "2a", 0.8516, 0, 0.348]], "relaxed_in": "r²SCAN+U (U = 3 eV on Cu and 1.7 eV on Mn)", "starting_structure": "a calculated one from the Alexandria database"}, "ground_state": {"method": "r²SCAN+U", "program": "dft", "energy_above_hull_meV_per_atom": 108, "magnetic_order": "antiferromagnetic"}, "notes_on_the_results": {"notes": ["The anisotropy is not settled, since the spins' response to spin–orbit coupling comes out unstable. An unstable response may be the method's fault, or the calculated collinear order may be no minimum."]}, "run_times": {"this_calculation": ["r²SCAN single point with force-theorem magnetic anisotropy, stopped by an error, 3 runs (20 atoms, 48 k-points, spin-polarised): 79 s to 2.7 min each on 16 vCPUs (Intel Xeon), summing to 5.7 min."]}}